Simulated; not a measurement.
{"series": "Hyperfine couplings: oxygen vacancies in amorphous In–Ga–Zn oxides in which Zn is 5/6 of the cations", "what_changes": "how much of the rest is Ga, in place of In, and the rate of cooling where the members' names differ in it", "about": "These values are gathered from the members' own records, and the series may have further members that aren't given here. A pair of members is compared in the methods that have both. The methods disagree on it if two put it in opposite orders, each by more than any stated margin, and it's otherwise too close to tell if one is within that margin. Signs are counted likewise. A percentage is null where the mean size is within the margin. Agreement between methods doesn't show that they're right.", "quantities": [{"quantity": "the mean over a film of the standard deviation of the whole ESR pattern at charge +1, in mT", "methods_and_checks": ["Plane-wave PAW DFT in VASP 6.6.1, with the potentials In_d, Ga_d_GW, Zn, O and H, at 450 eV, in a periodic amorphous cell of about 72 metal atoms, made self-consistent at the one k-point (¼, ¼, ¼). Each run begins with a rough one in PBEsol, which in a charged cell gives a BRMIX warning, as it starts from neutral atoms. Every run is a single point at a structure that r²SCAN relaxed in our DFT code, in a cell that a learned potential had quenched. A defect's structure is a minimum from a search about one site. It needn't be the lowest there, nor its charge the stable one. The cell has one defect for about 100 O, and a uniform background cancels any charge. Its O are matched to the perfect film's by the least movement, which also names any vacant site, and a distance from the defect is from the nearest of that site and its H. r²SCAN and LAK are meta-GGAs, and HSE06 is a screened hybrid. A hyperfine coupling, as ESR or ENDOR sees it, is between the cell's one unpaired electron and a nucleus, with the atoms at rest, scalar relativity and no spin–orbit coupling. It has an isotropic (Fermi contact) part and a dipolar one, and its principal values include both. The core's polarisation is included for O, and left out for the metals. The nuclear g-factors are 5.586 for ¹H, −0.758 for ¹⁷O, 1.231 for ¹¹⁵In, 1.344 for ⁶⁹Ga and 0.350 for ⁶⁷Zn, from PySCF's table. An atom's spin is that within its own sphere, so the atoms' spins add up to less than one, and H's small sphere holds only about 37% of a neutral H atom's. The spread is the share of the atoms over which the spin lies, by the participation ratio of their spins' sizes. The pattern's standard deviation is that in field of all the ESR lines together, resolved splittings included, from the couplings of all the cell's In, Ga and H, taken as those isotopes, over all directions, at a g of 2 and in a much greater field. It isn't one line's width, and where one nucleus gives most of it, ESR may see separate lines. In, Ga and Zn count as bonded to O within 2.65, 2.35 and 2.5 Å, and to H within 2.45, 2.2 and 2.25, and H to O within 1.3. Such a form is almost never the stable one, and many sites have none. Of about 2,100, 99% lay over the mean of the two neighbouring charges in HSE06, and a neutral H atom by 1.7 to 3.2 eV. In eight small radicals in r²SCAN, each element's largest principal values were on average within 3% of those of PySCF with all electrons. In another, whose spin lies in a p orbital of O, r²SCAN's isotropic part there was 50% too large, and HSE06's 4%. At a Zn with spin in its d shell, the core's term that is left out can exceed the isotropic coupling. In six defects' cells in r²SCAN, four k-points moved the largest isotropic coupling by at most 3%, though in three the gap closed, so a larger cell, which wasn't tried, might not hold the electron so. LAK's and HSE06's values are at r²SCAN's structure, and would differ at their own. No second code has repeated a film. Against the largest principal values at ten nuclei, of interstitial Zn in ZnSe, H in CaF₂, muonium in MgO and the radicals ZnH, GaO and InO, HSE06's median miss was 5%, with eight within 30%, which passes our bars of 15% and three quarters. r²SCAN's was 5%, and LAK's 6%. But the only Ga and In among them, in GaO and InO, were 46 and 68% too small in HSE06, 30 and 44% in r²SCAN, and 10 and 12% in LAK. We found no measured coupling of a vacancy, or in a film. Sites with no such form, which can be most of them, give no value. Two sites that lead to one form count once, and a quantity is over those that have it in all its methods. The methods share their atoms, so they can agree on a difference that is only the sample's scatter."], "members": [{"member": "In:Ga:Zn = 1:0:5, cooled at 30 K/ps", "note": "Over 11 values, with a standard error of about 42.0. In 8, the form is shallow in r²SCAN, and may ionise in a larger cell. In 1, the form lies over another that a wider search found at its site.", "r²SCAN": 108.1, "LAK": 110.8, "HSE06": 120.6}, {"member": "In:Ga:Zn = 0:1:5, cooled at 30 K/ps", "note": "Over 31 values, with a standard error of about 5.6. In 5, the form is shallow in r²SCAN, and may ionise in a larger cell. In 4, the form lies over another that a wider search found at its site. In 4, the form relaxes to another structure in HSE06. In 1, the form is a separate and much higher structure.", "r²SCAN": 31.0, "LAK": 31.8, "HSE06": 32.4}], "agreement": {"margin": 59.4, "all methods": {"on_each_member's_sign": {"agree": 1, "disagree": 0, "too_close_to_tell": 1}, "on_each_pair's_order": {"agree": 1, "disagree": 0}}, "LAK against r²SCAN": {"on_each_member's_sign": {"agree": 1, "disagree": 0, "too_close_to_tell": 1}, "on_each_pair's_order": {"agree": 1, "disagree": 0}, "mean_difference": 1.75, "mean_absolute_difference_as_percent_of_the_mean_size": 2.5, "mean_absolute_difference_in_changes_between_members_as_percent_of_their_mean_size": 2.5}, "HSE06 against r²SCAN": {"on_each_member's_sign": {"agree": 1, "disagree": 0, "too_close_to_tell": 1}, "on_each_pair's_order": {"agree": 1, "disagree": 0}, "mean_difference": 6.95, "mean_absolute_difference_as_percent_of_the_mean_size": 10.0, "mean_absolute_difference_in_changes_between_members_as_percent_of_their_mean_size": 14.4}}}, {"quantity": "the mean over a film of ⁶⁷Zn's isotropic coupling at the metal with the most spin at charge +1, in MHz", "methods_and_checks": ["Plane-wave PAW DFT in VASP 6.6.1, with the potentials In_d, Ga_d_GW, Zn, O and H, at 450 eV, in a periodic amorphous cell of about 72 metal atoms, made self-consistent at the one k-point (¼, ¼, ¼). Each run begins with a rough one in PBEsol, which in a charged cell gives a BRMIX warning, as it starts from neutral atoms. Every run is a single point at a structure that r²SCAN relaxed in our DFT code, in a cell that a learned potential had quenched. A defect's structure is a minimum from a search about one site. It needn't be the lowest there, nor its charge the stable one. The cell has one defect for about 100 O, and a uniform background cancels any charge. Its O are matched to the perfect film's by the least movement, which also names any vacant site, and a distance from the defect is from the nearest of that site and its H. r²SCAN and LAK are meta-GGAs, and HSE06 is a screened hybrid. A hyperfine coupling, as ESR or ENDOR sees it, is between the cell's one unpaired electron and a nucleus, with the atoms at rest, scalar relativity and no spin–orbit coupling. It has an isotropic (Fermi contact) part and a dipolar one, and its principal values include both. The core's polarisation is included for O, and left out for the metals. The nuclear g-factors are 5.586 for ¹H, −0.758 for ¹⁷O, 1.231 for ¹¹⁵In, 1.344 for ⁶⁹Ga and 0.350 for ⁶⁷Zn, from PySCF's table. An atom's spin is that within its own sphere, so the atoms' spins add up to less than one, and H's small sphere holds only about 37% of a neutral H atom's. The spread is the share of the atoms over which the spin lies, by the participation ratio of their spins' sizes. The pattern's standard deviation is that in field of all the ESR lines together, resolved splittings included, from the couplings of all the cell's In, Ga and H, taken as those isotopes, over all directions, at a g of 2 and in a much greater field. It isn't one line's width, and where one nucleus gives most of it, ESR may see separate lines. In, Ga and Zn count as bonded to O within 2.65, 2.35 and 2.5 Å, and to H within 2.45, 2.2 and 2.25, and H to O within 1.3. Such a form is almost never the stable one, and many sites have none. Of about 2,100, 99% lay over the mean of the two neighbouring charges in HSE06, and a neutral H atom by 1.7 to 3.2 eV. In eight small radicals in r²SCAN, each element's largest principal values were on average within 3% of those of PySCF with all electrons. In another, whose spin lies in a p orbital of O, r²SCAN's isotropic part there was 50% too large, and HSE06's 4%. At a Zn with spin in its d shell, the core's term that is left out can exceed the isotropic coupling. In six defects' cells in r²SCAN, four k-points moved the largest isotropic coupling by at most 3%, though in three the gap closed, so a larger cell, which wasn't tried, might not hold the electron so. LAK's and HSE06's values are at r²SCAN's structure, and would differ at their own. No second code has repeated a film. Against the largest principal values at ten nuclei, of interstitial Zn in ZnSe, H in CaF₂, muonium in MgO and the radicals ZnH, GaO and InO, HSE06's median miss was 5%, with eight within 30%, which passes our bars of 15% and three quarters. r²SCAN's was 5%, and LAK's 6%. But the only Ga and In among them, in GaO and InO, were 46 and 68% too small in HSE06, 30 and 44% in r²SCAN, and 10 and 12% in LAK. We found no measured coupling of a vacancy, or in a film. Sites with no such form, which can be most of them, give no value. Two sites that lead to one form count once, and a quantity is over those that have it in all its methods. The methods share their atoms, so they can agree on a difference that is only the sample's scatter."], "members": [{"member": "In:Ga:Zn = 1:0:5, cooled at 30 K/ps", "note": "Over 6 values, with a standard error of about 39. In 4, the form is shallow in r²SCAN, and may ionise in a larger cell.", "r²SCAN": 202.0, "LAK": 206.0, "HSE06": 219.0}, {"member": "In:Ga:Zn = 0:1:5, cooled at 30 K/ps", "note": "Over 14 values, with a standard error of about 30. In 5, the form is shallow in r²SCAN, and may ionise in a larger cell. In 1, the form lies over another that a wider search found at its site.", "r²SCAN": 284.0, "LAK": 287.0, "HSE06": 303.0}], "agreement": {"margin": 54.0, "all methods": {"on_each_member's_sign": {"agree": 2, "disagree": 0}, "on_each_pair's_order": {"agree": 1, "disagree": 0}}, "LAK against r²SCAN": {"on_each_member's_sign": {"agree": 2, "disagree": 0}, "on_each_pair's_order": {"agree": 1, "disagree": 0}, "mean_difference": 3.5, "mean_absolute_difference_as_percent_of_the_mean_size": 1.4, "mean_absolute_difference_in_changes_between_members_as_percent_of_their_mean_size": 1.2}, "HSE06 against r²SCAN": {"on_each_member's_sign": {"agree": 2, "disagree": 0}, "on_each_pair's_order": {"agree": 1, "disagree": 0}, "mean_difference": 18.0, "mean_absolute_difference_as_percent_of_the_mean_size": 7.4, "mean_absolute_difference_in_changes_between_members_as_percent_of_their_mean_size": 2.4}}}]}